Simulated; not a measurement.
{"material": "Ta₅Si₃ on CdSe(0001)", "family": "metallic compounds on III–V and II–VI semiconductors", "design": {"semiconductor": "CdSe", "face": "(0001)", "contact": "Ta5Si3"}, "name": "Ta₅Si₃ on CdSe(0001)", "semiconductor": "CdSe", "semiconductor_face": "(0001)", "contact": "Ta5Si3", "contact_structure": "relaxed from COD 1528331", "contact_space_group": "I4/mcm", "spin": "none, so any magnetic order is left out", "terminating_element": null, "segregated_element": null, "method": "Periodic cells of alternating semiconductor and contact, each with two interfaces and its own orientation of the contact, which takes the strain. The learned potential PET-MAD chose each cell's endings and arrangement. Our DFT code then relaxed all but the semiconductor's middle in r²SCAN (PAW, 480 eV). A barrier joins r²SCAN's Fermi level to the bulk's HSE06 band edges through the electrostatic potential in that middle, with spin–orbit coupling in the valence edge. It is the named face's, and the interface energy is the mean of that face's and the opposite one's. The interface energy is against the bulk semiconductor and the strained contact, whose strain energy is the learned potential's, at the chemical potentials given, which are in the middle of any range that is left free, and against the pure element for any added atoms. That with no reservoir has each cell at the potentials that favour it least, of those that the two crystals allow. A relaxation has settled once its forces are under 0.12 eV/Å and the next step promises under 0.03 eV, or once they are under 0.35 eV/Å and two steps have gained under 0.03 eV.", "check_against_measurements": {"summary": "This method failed its comparison with measurements on such contacts. Against 47 published barriers of cleanly laid contacts on III–V crystals, nearly all pure metals and two on an antimony-covered face, it was 0.30 eV off (root mean square), and 0.19 eV too low on average. The difference between two contacts on one crystal was 0.22 eV off, which is worse than the 0.17 eV of predicting none, though the difference between two semiconductors under one metal did beat that. These compounds, the ordered alloys and interface energies are unchecked. So these values are this method's, and aren't known to be a real contact's.", "properties": {}}, "notes": ["on this polar face the barrier is rough, as the potential's slope in the semiconductor's middle is followed in a straight line to the face", "every interface is clean and at 0 K; the search lets the outer 3 to 4 Å of each crystal mix, which for a reactive metal can take up most or all of the contact, as that may be only 11 Å thick", "the search is short and can miss the lowest arrangement, and the barriers have no image lowering or band bending", "the k-mesh is shifted to leave out the zone's centre, so states at a band's very edge aren't sampled; a negative barrier means that the Fermi level lies in the band, and its size is rough", "VASP supplied the band edges' small steps from the k-mesh to the true extrema, and the spin–orbit shift", "the search could add or remove outer atoms, so the element that meets the contact needn't be the one that usually ends this face", "the comparison with measurements above has no II–VI crystal; in a separate one, electron barriers on ZnS, ZnTe and CdTe were nearly 0.4 eV too low"], "caution": "Some of these results are doubtful; see the notes after them.", "electron_barrier_eV": -0.43, "hole_barrier_eV": 1.84, "hse06_band_gap_eV": 1.41, "interface_energy_J_per_m2": 1.02, "interface_energy_with_no_reservoir_J_per_m2": 1.82, "values_are": "means over the cells", "cells_without_a_result": 0, "barrier_standard_error_eV": 0.11, "barrier_standard_error_is": "from these cells' scatter", "chemical_potentials_against_the_elements_eV": {"Cd": -0.76, "Se": -0.76, "Ta": -0.53, "Si": -0.89}, "cells": [{"contact_face": "(110)", "contact_strains_percent": [4.4, 0.2], "area_angstrom2": 114.5, "formula": "Cd49Se59Si32Ta59", "electron_barrier_eV": -0.31, "hole_barrier_eV": 1.73, "interface_energy_J_per_m2": 1.08, "rough_electron_barrier_at_the_opposite_face_eV": -0.01, "depth_of_the_deepest_atom_whose_bonding_differs_from_the_bulks_angstrom": 3.9, "k_mesh": [4, 2, 1], "largest_force_eV_per_angstrom": 0.042, "relaxation_settled": true, "thickest_mixed_layer_angstrom": 0.0, "contact_atoms": 91, "contact_atoms_over_3.6_angstrom_from_the_semiconductors": 57, "structure_from_the_learned_potential": {"lattice_angstrom": [[0.0, 7.528, 0.0], [-15.211, -3.764, 0.0], [-0.111, 1.224, 40.141]], "species": ["Si", "Si", "Ta", "Ta", "Ta", "Ta", "Si", "Ta", "Ta", "Si", "Si", "Si", "Ta", "Ta", "Se", "Ta", "Ta", "Ta", "Se", "Se", "Se", "Se", "Se", "Se", "Se", "Cd", "Cd", "Cd", "Cd", "Cd", "Cd", "Cd", "Se", "Se", "Se", "Se", "Se", "Se", "Se", "Cd", "Cd", "Cd", "Cd", "Cd", "Cd", "Cd", "Se", "Se", "Se", "Se", "Se", "Se", "Se", "Cd", "Cd", "Cd", "Cd", "Cd", "Cd", "Cd", "Se", "Se", "Se", "Se", "Se", "Se", "Se", "Cd", "Cd", "Cd", "Cd", "Cd", "Cd", "Cd", "Se", "Se", "Se", "Se", "Se", "Se", "Se", "Cd", "Cd", "Cd", "Cd", "Cd", "Cd", "Cd", "Se", "Se", "Se", "Se", "Se", "Se", "Se", "Cd", "Cd", "Cd", "Cd", "Cd", "Cd", "Cd", "Se", "Se", "Se", "Se", "Se", "Se", "Se", "Cd", "Cd", "Cd", "Cd", "Cd", "Cd", "Cd", "Se", "Se", "Se", "Se", "Se", "Se", "Se", "Se", "Se", "Si", "Si", "Ta", "Ta", "Ta", "Ta", "Ta", "Ta", "Ta", "Ta", "Si", "Si", "Ta", "Ta", "Ta", "Ta", "Ta", "Si", "Si", "Ta", "Ta", "Si", "Si", "Ta", "Ta", "Ta", "Ta", "Ta", "Si", "Si", "Ta", "Ta", "Ta", "Ta", "Ta", "Ta", "Ta", "Ta", "Si", "Si", "Si", "Si", "Si", "Si", "Ta", "Ta", "Ta", "Ta", "Si", "Si", "Ta", "Ta", "Ta", "Ta", "Si", "Si", "Ta", "Ta", "Ta", "Ta", "Si", "Si", "Ta", "Ta", "Ta", "Ta", "Ta", "Ta", "Ta", "Ta", "Si", "Si", "Si", "Si"], "cartesian_positions_angstrom": [[-6.831, 1.277, -16.537], [-14.38, 3.205, -16.368], [-1.707, 2.6, -16.235], [-4.318, 5.5, -16.248], [-9.423, 4.525, -16.221], [-11.748, -0.105, -16.168], [-14.317, -0.553, -15.427], [-4.958, 2.701, -15.404], [-12.417, -2.971, -15.341], [-3.57, 0.374, -15.428], [-10.622, 2.226, -15.33], [-6.858, 4.991, -15.365], [-8.698, -0.132, -15.353], [-0.918, 5.288, -15.297], [-1.394, 0.404, -14.721], [-7.942, 2.569, -14.689], [-13.262, 1.819, -14.576], [-5.94, -0.102, -14.603], [-3.017, 4.044, -14.244], [-10.536, -1.53, -14.163], [-13.39, 4.211, -13.001], [-5.689, 2.151, -13.014], [-0.164, 5.124, -12.767], [-5.254, -1.336, -12.475], [-8.887, 3.315, -12.426], [-8.224, 0.39, -12.419], [-12.704, 0.312, -12.078], [-1.81, 2.907, -11.883], [-11.405, 2.798, -11.914], [-0.673, 0.127, -11.749], [-3.55, 0.569, -11.61], [-6.68, 4.315, -11.426], [-8.703, -0.028, -9.704], [-13.03, -0.098, -9.438], [-10.936, 3.658, -9.36], [-2.117, 3.864, -9.384], [0.047, 0.002, -9.206], [-4.333, 0.114, -9.112], [-6.532, 3.797, -8.934], [-15.227, -1.231, -8.396], [-10.835, -1.316, -8.485], [-13.023, 2.375, -8.39], [-6.619, -1.101, -8.409], [-8.782, 2.378, -8.457], [-2.152, 6.348, -8.371], [-4.206, 2.633, -8.364], [-15.211, -1.255, -5.757], [-10.865, -1.255, -5.757], [-13.038, 2.509, -5.757], [-6.519, -1.255, -5.757], [-8.692, 2.509, -5.757], [-2.173, 6.273, -5.757], [-4.346, 2.509, -5.757], [-13.038, 0.0, -4.877], [-8.692, 0.0, -4.877], [-10.865, 3.764, -4.877], [-4.346, 0.0, -4.877], [-6.519, 3.764, -4.877], [0.0, 0.0, -4.877], [-2.173, 3.764, -4.877], [-13.038, 0.0, -2.212], [-8.692, 0.0, -2.212], [-10.865, 3.764, -2.212], [-4.346, 0.0, -2.212], [-6.519, 3.764, -2.212], [0.0, 0.0, -2.212], [-2.173, 3.764, -2.212], [-15.211, -1.255, -1.332], [-10.865, -1.255, -1.332], [-13.038, 2.509, -1.332], [-6.519, -1.255, -1.332], [-8.692, 2.509, -1.332], [-2.173, 6.273, -1.332], [-4.346, 2.509, -1.332], [-15.211, -1.255, 1.332], [-10.865, -1.255, 1.332], [-13.038, 2.509, 1.332], [-6.519, -1.255, 1.332], [-8.692, 2.509, 1.332], [-2.173, 6.273, 1.332], [-4.346, 2.509, 1.332], [-13.038, 0.0, 2.212], [-8.692, 0.0, 2.212], [-10.865, 3.764, 2.212], [-4.346, 0.0, 2.212], [-6.519, 3.764, 2.212], [0.0, 0.0, 2.212], [-2.173, 3.764, 2.212], [-13.038, 0.0, 4.877], [-8.692, 0.0, 4.877], [-10.865, 3.764, 4.877], [-4.346, 0.0, 4.877], [-6.519, 3.764, 4.877], [0.0, 0.0, 4.877], [-2.173, 3.764, 4.877], [-15.211, -1.255, 5.757], [-10.865, -1.255, 5.757], [-13.038, 2.509, 5.757], [-6.519, -1.255, 5.757], [-8.692, 2.509, 5.757], [-2.173, 6.273, 5.757], [-4.346, 2.509, 5.757], [-15.156, -1.308, 8.381], [-10.889, -1.114, 8.525], [-12.984, 2.55, 8.371], [-6.356, -1.244, 8.553], [-8.676, 2.572, 8.39], [-2.12, 6.094, 8.541], [-4.232, 2.586, 8.382], [-8.582, 0.022, 8.944], [-10.858, 3.897, 9.201], [-6.439, 3.69, 9.212], [-15.196, -3.809, 9.195], [-13.107, 0.112, 9.386], [-1.968, 3.605, 9.678], [-4.098, 0.115, 9.353], [-2.878, 1.576, 11.444], [-14.761, 0.618, 11.448], [-10.993, 2.827, 11.602], [-6.882, 2.558, 11.789], [-14.507, -3.173, 11.859], [-8.663, -2.029, 12.256], [-5.275, -0.657, 12.283], [-4.048, 4.053, 13.079], [-1.969, 6.151, 13.174], [-11.742, -0.991, 13.214], [-9.944, 0.561, 13.24], [-4.73, 1.674, 13.448], [-7.416, 0.194, 13.449], [-9.163, 3.072, 13.461], [-14.328, -0.874, 13.5], [-12.266, 4.0, 13.49], [-6.572, 4.739, 13.519], [-1.467, 1.149, 13.557], [-14.572, 2.175, 13.559], [-6.925, 2.447, 14.649], [-14.481, -3.108, 14.753], [-9.633, -1.688, 14.777], [-4.251, -0.865, 14.803], [-1.914, 3.91, 14.829], [-11.937, 1.108, 14.864], [-4.942, 3.827, 15.593], [-3.102, 1.512, 15.616], [-10.73, 3.474, 15.616], [-1.198, 6.736, 15.665], [-8.883, 1.116, 15.639], [-6.943, -1.263, 15.631], [-14.526, 0.616, 15.674], [-12.593, -1.691, 15.688], [-5.713, 1.001, 16.413], [-8.092, 3.961, 16.411], [-0.5, 2.079, 16.495], [-13.331, 2.95, 16.507], [-3.096, 5.297, 16.697], [-10.727, -0.299, 16.729], [-3.261, 2.959, 17.891], [-10.874, 4.876, 17.922], [-5.469, 5.784, 17.891], [-13.09, 0.18, 17.943], [-2.944, 0.122, 17.928], [-10.562, 2.042, 17.913], [-0.737, 4.846, 17.936], [-8.348, -0.806, 17.896], [-0.274, 7.412, 17.962], [-7.884, 1.768, 17.904], [-5.938, 3.217, 17.885], [-13.552, -2.394, 17.964], [-3.101, 5.307, 19.1], [-10.719, -0.31, 19.108], [-0.452, 2.027, 19.481], [-8.071, 3.921, 19.403], [-13.365, 2.985, 19.474], [-5.752, 1.075, 19.41], [-6.907, -1.265, 20.166], [-14.516, 0.622, 20.224], [-5.014, 3.908, 20.178], [-12.602, -1.728, 20.228], [-8.826, 1.09, 20.185], [-1.216, 6.74, 20.244], [-10.718, 3.451, 20.204], [-3.081, 1.545, 20.218], [-9.561, -1.727, 20.958], [-1.946, 3.931, 20.992], [-11.857, 1.094, 20.983], [-4.26, -0.816, 20.964], [-6.944, 2.499, 21.236], [-14.515, -3.129, 21.343], [-7.09, 0.149, 22.452], [-14.639, 2.073, 22.462], [-9.298, 2.998, 22.467], [-1.691, 1.088, 22.597], [-6.758, 4.84, 22.43], [-14.289, -0.796, 22.507], [-4.605, 2.026, 22.379], [-12.139, 3.893, 22.485], [-4.066, 4.568, 22.482], [-11.66, -1.063, 22.503], [-9.734, 0.425, 22.488], [-2.128, 6.063, 22.549]]}, "structure_relaxed_in_r2scan": {"lattice_angstrom": [[0.0, 7.528, 0.0], [-15.211, -3.764, 0.0], [-0.093, 1.226, 40.16]], "species": ["Si", "Si", "Ta", "Ta", "Ta", "Ta", "Si", "Ta", "Ta", "Si", "Si", "Si", "Ta", "Ta", "Se", "Ta", "Ta", "Ta", "Se", "Se", "Se", "Se", "Se", "Se", "Se", "Cd", "Cd", "Cd", "Cd", "Cd", "Cd", "Cd", "Se", "Se", "Se", "Se", "Se", "Se", "Se", "Cd", "Cd", "Cd", "Cd", "Cd", "Cd", "Cd", "Se", "Se", "Se", "Se", "Se", "Se", "Se", "Cd", "Cd", "Cd", "Cd", "Cd", "Cd", "Cd", "Se", "Se", "Se", "Se", "Se", "Se", "Se", "Cd", "Cd", "Cd", "Cd", "Cd", "Cd", "Cd", "Se", "Se", "Se", "Se", "Se", "Se", "Se", "Cd", "Cd", "Cd", "Cd", "Cd", "Cd", "Cd", "Se", "Se", "Se", "Se", "Se", "Se", "Se", "Cd", "Cd", "Cd", "Cd", "Cd", "Cd", "Cd", "Se", "Se", "Se", "Se", "Se", "Se", "Se", "Cd", "Cd", "Cd", "Cd", "Cd", "Cd", "Cd", "Se", "Se", "Se", "Se", "Se", "Se", "Se", "Se", "Se", "Si", "Si", "Ta", "Ta", "Ta", "Ta", "Ta", "Ta", "Ta", "Ta", "Si", "Si", "Ta", "Ta", "Ta", "Ta", "Ta", "Si", "Si", "Ta", "Ta", "Si", "Si", "Ta", "Ta", "Ta", "Ta", "Ta", "Si", "Si", "Ta", "Ta", "Ta", "Ta", "Ta", "Ta", "Ta", "Ta", "Si", "Si", "Si", "Si", "Si", "Si", "Ta", "Ta", "Ta", "Ta", "Si", "Si", "Ta", "Ta", "Ta", "Ta", "Si", "Si", "Ta", "Ta", "Ta", "Ta", "Si", "Si", "Ta", "Ta", "Ta", "Ta", "Ta", "Ta", "Ta", "Ta", "Si", "Si", "Si", "Si"], "cartesian_positions_angstrom": [[-6.851, 1.276, -16.558], [-14.423, 3.219, -16.366], [-1.761, 2.551, -16.248], [-4.359, 5.52, -16.272], [-9.459, 4.499, -16.244], [-11.762, -0.1, -16.204], [-14.323, -0.552, -15.475], [-4.976, 2.686, -15.397], [-12.421, -3.015, -15.355], [-3.592, 0.393, -15.44], [-10.627, 2.221, -15.382], [-6.902, 4.995, -15.415], [-8.722, -0.141, -15.354], [-0.903, 5.239, -15.297], [-1.452, 0.324, -14.657], [-7.943, 2.554, -14.685], [-13.264, 1.84, -14.61], [-5.97, -0.127, -14.631], [-3.048, 4.06, -14.257], [-10.577, -1.521, -14.182], [-13.365, 4.266, -12.938], [-5.68, 2.105, -13.0], [-0.13, 5.068, -12.763], [-5.247, -1.283, -12.451], [-8.878, 3.313, -12.411], [-8.231, 0.344, -12.441], [-12.623, 0.288, -12.109], [-1.811, 2.959, -11.933], [-11.405, 2.822, -11.908], [-0.623, 0.091, -11.794], [-3.524, 0.633, -11.622], [-6.616, 4.279, -11.501], [-8.685, -0.017, -9.68], [-13.01, -0.099, -9.431], [-10.928, 3.666, -9.326], [-2.115, 3.86, -9.374], [0.048, 0.007, -9.214], [-4.308, 0.122, -9.104], [-6.529, 3.812, -8.967], [-15.213, -1.223, -8.412], [-10.817, -1.309, -8.496], [-13.03, 2.373, -8.406], [-6.584, -1.095, -8.431], [-8.765, 2.394, -8.472], [-2.142, 6.336, -8.384], [-4.219, 2.646, -8.375], [-15.211, -1.255, -5.757], [-10.865, -1.255, -5.757], [-13.038, 2.509, -5.757], [-6.519, -1.255, -5.757], [-8.692, 2.509, -5.757], [-2.173, 6.273, -5.757], [-4.346, 2.509, -5.757], [-13.038, 0.0, -4.877], [-8.692, 0.0, -4.877], [-10.865, 3.764, -4.877], [-4.346, 0.0, -4.877], [-6.519, 3.764, -4.877], [0.0, 0.0, -4.877], [-2.173, 3.764, -4.877], [-13.038, 0.0, -2.212], [-8.692, 0.0, -2.212], [-10.865, 3.764, -2.212], [-4.346, 0.0, -2.212], [-6.519, 3.764, -2.212], [0.0, 0.0, -2.212], [-2.173, 3.764, -2.212], [-15.211, -1.255, -1.332], [-10.865, -1.255, -1.332], [-13.038, 2.509, -1.332], [-6.519, -1.255, -1.332], [-8.692, 2.509, -1.332], [-2.173, 6.273, -1.332], [-4.346, 2.509, -1.332], [-15.211, -1.255, 1.332], [-10.865, -1.255, 1.332], [-13.038, 2.509, 1.332], [-6.519, -1.255, 1.332], [-8.692, 2.509, 1.332], [-2.173, 6.273, 1.332], [-4.346, 2.509, 1.332], [-13.038, 0.0, 2.212], [-8.692, 0.0, 2.212], [-10.865, 3.764, 2.212], [-4.346, 0.0, 2.212], [-6.519, 3.764, 2.212], [0.0, 0.0, 2.212], [-2.173, 3.764, 2.212], [-13.038, 0.0, 4.877], [-8.692, 0.0, 4.877], [-10.865, 3.764, 4.877], [-4.346, 0.0, 4.877], [-6.519, 3.764, 4.877], [0.0, 0.0, 4.877], [-2.173, 3.764, 4.877], [-15.211, -1.255, 5.757], [-10.865, -1.255, 5.757], [-13.038, 2.509, 5.757], [-6.519, -1.255, 5.757], [-8.692, 2.509, 5.757], [-2.173, 6.273, 5.757], [-4.346, 2.509, 5.757], [-15.151, -1.299, 8.37], [-10.889, -1.075, 8.494], [-12.985, 2.586, 8.358], [-6.356, -1.217, 8.519], [-8.686, 2.613, 8.376], [-2.113, 6.101, 8.527], [-4.234, 2.616, 8.364], [-8.576, 0.065, 8.918], [-10.862, 3.944, 9.202], [-6.435, 3.723, 9.259], [-15.199, -3.795, 9.245], [-13.119, 0.146, 9.372], [-1.966, 3.605, 9.7], [-4.09, 0.138, 9.337], [-2.879, 1.576, 11.426], [-14.765, 0.635, 11.444], [-10.983, 2.888, 11.586], [-6.832, 2.591, 11.738], [-14.538, -3.166, 11.882], [-8.664, -2.039, 12.293], [-5.258, -0.681, 12.307], [-4.018, 4.022, 13.11], [-1.983, 6.145, 13.197], [-11.755, -0.988, 13.242], [-9.944, 0.547, 13.245], [-4.726, 1.662, 13.45], [-7.4, 0.163, 13.468], [-9.17, 3.055, 13.463], [-14.362, -0.866, 13.512], [-12.287, 3.958, 13.513], [-6.579, 4.72, 13.539], [-1.498, 1.151, 13.573], [-14.547, 2.154, 13.582], [-6.926, 2.424, 14.606], [-14.494, -3.112, 14.747], [-9.642, -1.707, 14.795], [-4.232, -0.881, 14.797], [-1.909, 3.877, 14.818], [-11.955, 1.121, 14.883], [-4.96, 3.828, 15.616], [-3.11, 1.499, 15.643], [-10.734, 3.466, 15.638], [-1.191, 6.714, 15.677], [-8.884, 1.1, 15.638], [-6.93, -1.272, 15.649], [-14.532, 0.609, 15.708], [-12.594, -1.698, 15.7], [-5.719, 1.004, 16.437], [-8.089, 3.943, 16.414], [-0.498, 2.058, 16.518], [-13.34, 2.954, 16.524], [-3.092, 5.278, 16.704], [-10.728, -0.305, 16.723], [-3.272, 2.95, 17.901], [-10.873, 4.878, 17.924], [-5.454, 5.791, 17.896], [-13.082, 0.181, 17.946], [-2.949, 0.099, 17.939], [-10.572, 2.027, 17.912], [-0.749, 4.822, 17.948], [-8.364, -0.829, 17.906], [-0.284, 7.399, 17.969], [-7.89, 1.755, 17.888], [-5.943, 3.212, 17.883], [-13.55, -2.395, 17.959], [-3.098, 5.29, 19.117], [-10.724, -0.316, 19.113], [-0.444, 2.014, 19.489], [-8.06, 3.906, 19.395], [-13.379, 2.982, 19.468], [-5.764, 1.074, 19.414], [-6.907, -1.273, 20.165], [-14.508, 0.612, 20.236], [-5.023, 3.906, 20.178], [-12.608, -1.732, 20.224], [-8.82, 1.08, 20.177], [-1.221, 6.739, 20.254], [-10.722, 3.443, 20.198], [-3.076, 1.53, 20.22], [-9.568, -1.721, 20.967], [-1.955, 3.913, 21.019], [-11.843, 1.079, 20.988], [-4.259, -0.831, 20.976], [-6.945, 2.498, 21.252], [-14.505, -3.144, 21.359], [-7.089, 0.155, 22.444], [-14.622, 2.073, 22.47], [-9.29, 2.985, 22.463], [-1.672, 1.073, 22.555], [-6.78, 4.835, 22.427], [-14.308, -0.831, 22.508], [-4.612, 2.016, 22.376], [-12.133, 3.895, 22.478], [-4.085, 4.569, 22.505], [-11.662, -1.064, 22.512], [-9.732, 0.42, 22.502], [-2.124, 6.041, 22.579]]}}, {"contact_face": "(112)", "contact_strains_percent": [0.2, -5.8], "area_angstrom2": 65.4, "formula": "Cd27Se33Si19Ta36", "electron_barrier_eV": -0.54, "hole_barrier_eV": 1.95, "interface_energy_J_per_m2": 0.96, "rough_electron_barrier_at_the_opposite_face_eV": 0.79, "depth_of_the_deepest_atom_whose_bonding_differs_from_the_bulks_angstrom": 3.6, "k_mesh": [4, 4, 1], "largest_force_eV_per_angstrom": 0.04, "relaxation_settled": true, "thickest_mixed_layer_angstrom": 0.0, "contact_atoms": 55, "contact_atoms_over_3.6_angstrom_from_the_semiconductors": 33, "structure_from_the_learned_potential": {"lattice_angstrom": [[0.0, 7.528, 0.0], [-8.692, 0.0, 0.0], [-3.638, 1.385, 39.149]], "species": ["Ta", "Ta", "Ta", "Si", "Ta", "Ta", "Si", "Si", "Si", "Si", "Ta", "Si", "Ta", "Ta", "Ta", "Ta", "Ta", "Cd", "Se", "Se", "Se", "Se", "Cd", "Cd", "Se", "Se", "Se", "Se", "Cd", "Cd", "Cd", "Cd", "Se", "Se", "Se", "Se", "Cd", "Cd", "Cd", "Cd", "Se", "Se", "Se", "Se", "Cd", "Cd", "Cd", "Cd", "Se", "Se", "Se", "Se", "Cd", "Cd", "Cd", "Cd", "Se", "Se", "Se", "Se", "Cd", "Cd", "Cd", "Cd", "Se", "Se", "Se", "Se", "Cd", "Cd", "Cd", "Cd", "Se", "Se", "Se", "Se", "Se", "Si", "Ta", "Ta", "Ta", "Ta", "Ta", "Ta", "Ta", "Ta", "Si", "Ta", "Si", "Si", "Si", "Si", "Ta", "Si", "Ta", "Ta", "Ta", "Ta", "Ta", "Ta", "Ta", "Ta", "Si", "Ta", "Si", "Si", "Si", "Si", "Ta", "Si", "Ta", "Ta", "Ta", "Ta", "Ta"], "cartesian_positions_angstrom": [[-0.689, 4.077, -17.458], [-7.945, 1.307, -17.112], [-2.08, 1.299, -17.09], [-0.65, 6.669, -16.847], [-5.022, 5.103, -16.232], [-5.031, 2.192, -16.118], [-7.185, 3.635, -16.112], [-2.88, 3.62, -16.055], [-3.854, 7.414, -15.956], [-6.207, 7.403, -15.924], [-2.119, 5.86, -14.884], [-0.634, 0.583, -14.836], [-7.902, 5.788, -14.771], [-0.72, 3.134, -14.732], [-2.976, 1.476, -14.142], [-7.006, 1.54, -14.108], [-4.98, 6.942, -13.69], [-4.906, 4.051, -13.549], [-7.812, 3.744, -12.818], [-2.555, 6.881, -12.569], [-7.395, 7.012, -12.544], [-4.962, 1.658, -12.318], [-1.923, 3.329, -12.019], [-5.168, 5.534, -11.052], [-2.212, 3.815, -9.463], [-6.488, 3.902, -9.315], [-4.475, 7.445, -9.203], [-0.128, 0.106, -9.463], [-6.816, 6.417, -8.33], [-8.72, 2.519, -8.468], [-2.174, 6.392, -8.433], [-4.392, 2.519, -8.462], [-6.519, 6.273, -5.757], [-8.692, 2.509, -5.757], [-2.173, 6.273, -5.757], [-4.346, 2.509, -5.757], [-4.346, 0.0, -4.877], [-6.519, 3.764, -4.877], [0.0, 0.0, -4.877], [-2.173, 3.764, -4.877], [-4.346, 0.0, -2.212], [-6.519, 3.764, -2.212], [0.0, 0.0, -2.212], [-2.173, 3.764, -2.212], [-6.519, 6.273, -1.332], [-8.692, 2.509, -1.332], [-2.173, 6.273, -1.332], [-4.346, 2.509, -1.332], [-6.519, 6.273, 1.332], [-8.692, 2.509, 1.332], [-2.173, 6.273, 1.332], [-4.346, 2.509, 1.332], [-4.346, 0.0, 2.212], [-6.519, 3.764, 2.212], [0.0, 0.0, 2.212], [-2.173, 3.764, 2.212], [-4.346, 0.0, 4.877], [-6.519, 3.764, 4.877], [0.0, 0.0, 4.877], [-2.173, 3.764, 4.877], [-6.519, 6.273, 5.757], [-8.692, 2.509, 5.757], [-2.173, 6.273, 5.757], [-4.346, 2.509, 5.757], [-6.433, 6.249, 8.395], [-8.693, 2.505, 8.546], [-2.25, 6.246, 8.4], [-4.346, 2.614, 8.491], [0.004, 7.444, 9.022], [-4.341, 0.119, 9.226], [-6.541, 3.799, 9.41], [-2.155, 3.794, 9.414], [-8.658, 5.608, 11.232], [-2.878, 0.274, 11.798], [-5.739, 0.273, 11.8], [-2.452, 3.872, 12.248], [-6.168, 3.877, 12.25], [-8.656, 1.048, 12.976], [-1.37, 6.43, 13.254], [-7.249, 6.43, 13.253], [-8.656, 3.679, 13.298], [-6.442, 1.76, 13.76], [-2.176, 1.759, 13.761], [-4.308, 7.308, 14.131], [-2.885, 4.62, 14.756], [-5.736, 4.621, 14.757], [-4.31, 2.399, 14.777], [-8.655, 0.784, 15.588], [-7.509, 3.109, 15.663], [-1.112, 3.11, 15.664], [-6.453, 6.941, 15.707], [-2.167, 6.94, 15.708], [-8.655, 5.47, 15.844], [-4.31, 3.833, 16.711], [-2.872, 1.698, 16.844], [-5.747, 1.698, 16.842], [-4.31, 6.441, 17.104], [-6.492, 4.53, 17.577], [-2.128, 4.532, 17.577], [-8.654, 2.655, 18.02], [-1.397, 7.392, 18.284], [-7.221, 7.395, 18.286], [-8.654, 5.234, 18.483], [-4.31, 3.616, 19.302], [-2.134, 2.181, 19.44], [-3.164, 5.966, 19.412], [-5.463, 5.963, 19.408], [-6.486, 2.18, 19.448], [-4.308, 0.759, 19.603], [-8.656, 6.667, 20.334], [-7.211, 4.509, 20.541], [-1.41, 4.512, 20.524], [-8.659, 1.669, 20.823], [-2.141, 7.361, 21.299], [-6.474, 7.372, 21.287]]}, "structure_relaxed_in_r2scan": {"lattice_angstrom": [[0.0, 7.528, 0.0], [-8.692, 0.0, 0.0], [-3.634, 1.409, 39.203]], "species": ["Ta", "Ta", "Ta", "Si", "Ta", "Ta", "Si", "Si", "Si", "Si", "Ta", "Si", "Ta", "Ta", "Ta", "Ta", "Ta", "Cd", "Se", "Se", "Se", "Se", "Cd", "Cd", "Se", "Se", "Se", "Se", "Cd", "Cd", "Cd", "Cd", "Se", "Se", "Se", "Se", "Cd", "Cd", "Cd", "Cd", "Se", "Se", "Se", "Se", "Cd", "Cd", "Cd", "Cd", "Se", "Se", "Se", "Se", "Cd", "Cd", "Cd", "Cd", "Se", "Se", "Se", "Se", "Cd", "Cd", "Cd", "Cd", "Se", "Se", "Se", "Se", "Cd", "Cd", "Cd", "Cd", "Se", "Se", "Se", "Se", "Se", "Si", "Ta", "Ta", "Ta", "Ta", "Ta", "Ta", "Ta", "Ta", "Si", "Ta", "Si", "Si", "Si", "Si", "Ta", "Si", "Ta", "Ta", "Ta", "Ta", "Ta", "Ta", "Ta", "Ta", "Si", "Ta", "Si", "Si", "Si", "Si", "Ta", "Si", "Ta", "Ta", "Ta", "Ta", "Ta"], "cartesian_positions_angstrom": [[-0.694, 4.05, -17.499], [-7.942, 1.273, -17.161], [-2.089, 1.264, -17.148], [-0.654, 6.639, -16.875], [-5.031, 5.08, -16.237], [-5.04, 2.163, -16.11], [-7.195, 3.612, -16.153], [-2.89, 3.597, -16.083], [-3.858, 7.396, -15.984], [-6.213, 7.381, -15.94], [-2.158, 5.838, -14.917], [-0.626, 0.569, -14.88], [-7.877, 5.728, -14.792], [-0.733, 3.143, -14.744], [-2.935, 1.502, -14.179], [-7.03, 1.594, -14.138], [-4.96, 6.993, -13.708], [-4.898, 4.103, -13.536], [-7.816, 3.752, -12.825], [-2.54, 6.898, -12.605], [-7.398, 7.035, -12.599], [-4.93, 1.701, -12.356], [-1.966, 3.38, -12.037], [-5.157, 5.582, -11.053], [-2.199, 3.815, -9.451], [-6.485, 3.901, -9.324], [-4.456, 7.462, -9.176], [-0.097, 0.097, -9.438], [-6.785, 6.405, -8.337], [-8.703, 2.519, -8.471], [-2.161, 6.388, -8.439], [-4.389, 2.537, -8.469], [-6.519, 6.273, -5.757], [-8.692, 2.509, -5.757], [-2.173, 6.273, -5.757], [-4.346, 2.509, -5.757], [-4.346, 0.0, -4.877], [-6.519, 3.764, -4.877], [0.0, 0.0, -4.877], [-2.173, 3.764, -4.877], [-4.346, 0.0, -2.212], [-6.519, 3.764, -2.212], [0.0, 0.0, -2.212], [-2.173, 3.764, -2.212], [-6.519, 6.273, -1.332], [-8.692, 2.509, -1.332], [-2.173, 6.273, -1.332], [-4.346, 2.509, -1.332], [-6.519, 6.273, 1.332], [-8.692, 2.509, 1.332], [-2.173, 6.273, 1.332], [-4.346, 2.509, 1.332], [-4.346, 0.0, 2.212], [-6.519, 3.764, 2.212], [0.0, 0.0, 2.212], [-2.173, 3.764, 2.212], [-4.346, 0.0, 4.877], [-6.519, 3.764, 4.877], [0.0, 0.0, 4.877], [-2.173, 3.764, 4.877], [-6.519, 6.273, 5.757], [-8.692, 2.509, 5.757], [-2.173, 6.273, 5.757], [-4.346, 2.509, 5.757], [-6.433, 6.266, 8.378], [-8.687, 2.496, 8.537], [-2.242, 6.263, 8.381], [-4.343, 2.63, 8.473], [0.008, 7.453, 9.11], [-4.336, 0.126, 9.216], [-6.541, 3.817, 9.432], [-2.144, 3.811, 9.429], [-8.662, 5.601, 11.184], [-2.889, 0.229, 11.782], [-5.741, 0.232, 11.783], [-2.47, 3.884, 12.232], [-6.16, 3.886, 12.234], [-8.659, 1.024, 12.904], [-1.367, 6.405, 13.266], [-7.26, 6.403, 13.263], [-8.661, 3.677, 13.325], [-6.455, 1.737, 13.749], [-2.172, 1.74, 13.742], [-4.314, 7.346, 14.139], [-2.881, 4.622, 14.746], [-5.746, 4.624, 14.75], [-4.312, 2.406, 14.78], [-8.661, 0.785, 15.594], [-7.519, 3.11, 15.651], [-1.111, 3.109, 15.652], [-6.453, 6.942, 15.709], [-2.177, 6.94, 15.712], [-8.661, 5.47, 15.848], [-4.312, 3.832, 16.711], [-2.868, 1.702, 16.856], [-5.76, 1.704, 16.854], [-4.316, 6.441, 17.12], [-6.497, 4.519, 17.591], [-2.127, 4.526, 17.588], [-8.66, 2.633, 18.018], [-1.399, 7.39, 18.288], [-7.228, 7.393, 18.289], [-8.656, 5.229, 18.494], [-4.315, 3.616, 19.314], [-2.142, 2.173, 19.456], [-3.17, 5.966, 19.428], [-5.464, 5.963, 19.43], [-6.489, 2.177, 19.46], [-4.316, 0.757, 19.604], [-8.656, 6.665, 20.366], [-7.209, 4.5, 20.554], [-1.419, 4.504, 20.538], [-8.664, 1.693, 20.846], [-2.144, 7.362, 21.323], [-6.477, 7.375, 21.317]]}}], "notes_on_the_results": {"notes": ["in cells 1 and 2 the two interfaces together are rich in the semiconductor's anions, as the search could choose among a face's endings and add atoms; a real contact with fewer to draw on could have another barrier", "at electron barriers under 0.16 eV the Fermi level is inside r²SCAN's own conduction band, whose electrons may hold the barrier up", "the search could add or remove atoms at the chemical potentials given, as if from a reservoir, and the interface energy includes what that gained; had the two crystals been their only source, with pure elements left over, the same cells would give 1.82 J/m², or less if those elements reacted in turn", "the calculated gap is 0.2 to 0.4 eV narrower than the measured one"]}, "run_times": ["structure search with the learned potential PET-MAD, 2 runs (115 to 199 atoms): 639 to 1,035 s each on 16 vCPUs (AMD EPYC).", "r²SCAN relaxation in our DFT code (199 atoms): 405 s on 60 vCPUs (Intel Xeon).", "r²SCAN single point in our DFT code (199 atoms): 1,179 s on 60 vCPUs (Intel Xeon).", "r²SCAN relaxation in our DFT code (115 atoms): 167 s on 16 vCPUs (AMD EPYC).", "r²SCAN single point in our DFT code (115 atoms): 291 s on 16 vCPUs (AMD EPYC)."]}